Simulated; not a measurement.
{"formula": "CrMnSb2", "space_group": "P-3m1", "property": "Bader charges", "method": {"name": "r²SCAN, with Bader's analysis of the density", "program": "our DFT code", "known_error": "In our tests on over 100 crystals, our DFT code's and VASP's mean charges of an element differed by 0.01 e in the median, and by about 0.3 e at most, in perchlorates, where our DFT code's match a calculation with all the electrons."}, "notes": ["A Bader charge is not an oxidation state: in a salt it's usually smaller, and in an alloy it also counts how the atoms share the space.", "Our own script averages the atoms' charges, and gives any maximum of the density on a bond between two like atoms of a non-metal or metalloid to those atoms.", "Electrons between the atoms, as in an electride, count as an atom's unless the density has a maximum there.", "The values leave out spin–orbit coupling.", "The remaining notes are on the crystal's structure and ground state.", "r²SCAN puts the magnetic metals Cr, Fe and Co too low in energy beside many of their compounds, so one that has been made can seem unstable, most of all where that element is among its competing phases.", "r²SCAN can give a metal moments that are too large, or that the real one lacks, and can choose the wrong order."], "structure": {"cell": {"a": 4.064, "c": 6.058}, "sites": [["Cr", "1a", 0, 0, 0], ["Mn", "1b", 0, 0, 0.5], ["Sb", "2d", "1/3", "2/3", 0.2463]], "relaxed_in": "r²SCAN", "starting_structure": "a calculated one from the Materials Project"}, "values": {"mean_charges_e": {"Cr": 0.74, "Mn": 0.71, "Sb": -0.73}, "mean_basin_volumes_Å3": {"Cr": 13.2, "Mn": 13.6, "Sb": 29.9}}, "ground_state": {"method": "r²SCAN", "program": "our DFT code", "energy_above_hull_meV_per_atom": 5, "magnetic_order": "ferromagnetic"}, "run_times": {"this_property": ["Our DFT code, r²SCAN single point with Bader charges (4 atoms, 2,816 k-points, spin-polarised): 33 s on 16 vCPUs (AMD EPYC)."]}}